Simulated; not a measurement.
{"subject": "A step of wet etching: the Si–O bond of Si(OSi(OH)₃)₂(OH)–OSi(OH)₃, attacked in water by OH⁻, with 3 further water molecules", "context": "The cluster is a free molecule that stands for one site of SiO₂, with no lattice to hold it. The etchant is met in TMAH, KOH and ammonia baths. Clusters and etchants are crossed systematically, so this needn't be a workable etch, and one step's rate isn't a film's etch rate.", "cluster_smiles": "O[Si](O)(O)O[Si:1](O)(O[Si](O)(O)O)[O:2][Si](O)(O)O", "etchant_smiles": "[OH-:3]", "numbered_atoms": "1 is the centre, 2 leaves it, and 3 or an atom like it attacks. Protons on N, O, S and halogens are free to move, so the names are of the starting forms.", "total_charge": -1, "method": {"search": "A learned potential (OrbMol-v2), with a correction for the solvent that we fitted to DFT, searched at random for the complexes, intermediates and saddles, with protons passing directly or by way of the other molecules. It kept only paths on which the named etchant breaks the named bond, though a water may bind the centre too, and which leave the cluster's other bonds whole. So an attack by another of the molecules, on another bond or on a capping group may be faster. Most of that search ran on a quicker network that we taught to copy the potential, which then refined the lowest. All structures are closed shells, so no path by way of radicals, or of the solid's own electrons and holes, was searched.", "structures_and_vibrations": "B3LYP-D4 in PySCF, in a C-PCM continuum of water with SMD's radii (but at least 2 Å for metals), then converged the lowest candidates, followed each saddle downhill to both its ends by relaxations in short steps, and gave the vibrations, by differences of its forces. Its basis is def2-SVP on H to F, and def2-TZVP on heavier atoms without the main groups' f functions, with diffuse functions on N, chalcogens and halogens. Every structure, vibration and energy here is from DFT or beyond. ", "energies": "Final energies are single points by PySCF, in the def2-TZVPD basis with density fitting, in SMD's continuum of water at 25 °C, with SMD18's radii for Br and I and at least 2 Å for each metal. Elements past Kr have def2's scalar-relativistic core potentials, and there is no other relativity, no spin–orbit coupling and no counterpoise correction. The second continuum is C-PCM, with 1.2 times the van der Waals radii (1.32 Å for H, and at least 2.4 Å for metals) and no surface tensions. The values in a vacuum are on the same structures. There most ions with two or more negative charges don't bind their last electrons, which only the basis holds in. CCSD(T) is a composite estimate of its basis limit in a vacuum, with ωB97M-V's solvation energy added: Hartree–Fock in quadruple zeta, MP2's correlation extrapolated from triple and quadruple zeta (both by PySCF), and Psi4's DLPNO-CCSD(T) less its local MP2 in triple zeta, with its normal cut-offs, but for a tight one on pairs and looser ones on triples. The bases are jun-cc-pV(n+d)Z for H, B to F and Al to Cl, cc-pwCVnZ for the d block, and aug-cc-pwCVnZ less its highest diffuse shell for the heavier p block, with core potentials from Cu on. The d block's outer cores and the heavier p block's d shells are correlated, and other cores are frozen. On 14 small reactions of ours, the local approximation was 0.014 eV (0.6% of their mean size) from canonical CCSD(T) on average, and at most 0.04 eV (3%), and bound every complex a little too weakly.", "charges_and_bond_orders": "Charges, Wiberg's bond orders (both in intrinsic atomic orbitals) and frontier levels are ωB97M-V's in SMD. Atoms are numbered by their lines in that point's own structure, and angles are in degrees.", "free_energies": "A free energy adds to each method's energy the zero-point and thermal terms of a rigid rotor and harmonic oscillator, with Grimme's free-rotor entropy for soft modes, at 1 mol/L. Each state is the lowest arrangement that was found for it, with no symmetry number or entropy of conformers, so values are for one bond. Changes of conformer and of hydrogen bonds, the moves of protons away from an intermediate's centre or within the reactants' and products' complexes, and a metal's uptake of water are all taken to be fast.", "barriers_and_rates": "The barrier is the largest rise in free energy along the path, from the separate reactants, their complex, or any intermediate that is reached before that rise's top. B3LYP-D4, with estimated thermal terms, judges which minima off the path are so reached. But where such a minimum seemed deep enough to raise the barrier, and its way in lay within about 30 kJ/mol of that top, ωB97M-V at 25 °C settles it for all methods. Every method's barrier is along the path that is lowest by ωB97M-V, which needn't be its own lowest. Rates are Eyring's, with no tunnelling or recrossing. The continuum is that of pure water at 25 °C at every temperature, which is a rough stand-in for a hot or concentrated bath, and its own entropy is counted in the energy. Bringing molecules together costs a gas's entropy here, so a barrier from the separate reactants probably grows too fast with temperature, by roughly 15 kJ/mol in 100 K, and these rates give no reliable activation energy."}, "known_errors": "These calculations missed their check against measurements, in every method. On 31 measured rates of molecules in water, ωB97M-V's barriers are 13 kJ/mol (17%) off on average, which is over a hundredfold in rate. It orders 49 of 53 clearly different pairs of molecules' rates rightly, but its differences are about as far off as the measured ones are large. Against 19 etch rates of Si, Ge and their compounds, each taken as one site's barrier, it's 27 kJ/mol (30%) off, and orders only 16 of 21 clear pairs rightly, so it doesn't predict selectivities. Its 22 activation energies are 30 kJ/mol (51%) too low on average. No molecule tested an oxidation, fluoride's attack on Si, or any bond of Si or Ge but Si–O, and nothing tested HfO₂, ZrO₂, a low-k film or any III–V compound but AlN. For Si–O bonds, ωB97M-V's barriers are 13 kJ/mol (19%) too high on average for four methylsiloxanes with H₃O⁺ and OH⁻, but 30 (30%) too low against six etch rates of silica. Water's own path also runs in such a bath, so a barrier above water's doesn't mean that this etchant slows the step. In our own tests, three new searches in place of the one, with an earlier and less thorough way of following them up, moved 102 barriers by 4 kJ/mol (6%) on average, 13 of them by over 10, and by at most 26. Converging and vibrating the structures again in a triple-zeta basis on every atom moved 21 smaller cases' barriers by 1.2 kJ/mol (1.4%) on average, and by at most 4. The forces leave out the grid's response. Adding it, on a finer grid, moved 34 structures' free energies by 0.3 kJ/mol on average (0.4% of a typical barrier), and by at most 3.", "separate_reactants": {"about": "The zero of every level is the cluster alone at 1 mol/L, and the etchant together with its waters at 1 mol/L, each in the continuum.", "cluster": {"centre": "Si6", "centre's_charge": 1.98, "centre's_neighbours": [{"atoms": "Si6–O13", "group": "O(Si), which leaves", "length_ang": 1.62, "bond_order": 0.72, "charge": -1.02, "hydrogen_bonds_accepted": 0}, {"atoms": "Si6–O5", "group": "O(Si)", "length_ang": 1.625, "bond_order": 0.71, "charge": -1.02, "hydrogen_bonds_accepted": 0, "angle_from_the_leaving_atom": 110}, {"atoms": "Si6–O7", "group": "OH", "length_ang": 1.621, "bond_order": 0.78, "charge": -0.9, "hydrogen_bonds_accepted": 0, "angle_from_the_leaving_atom": 106}, {"atoms": "Si6–O8", "group": "O(Si)", "length_ang": 1.624, "bond_order": 0.71, "charge": -1.02, "hydrogen_bonds_accepted": 0, "angle_from_the_leaving_atom": 110}], "highest_filled_eV": -11.511, "lowest_empty_eV": 0.395}, "etchant_with_its_waters": {"molecules": "OH⁻ + 3 H₂O", "highest_filled_eV": -9.85}}, "mechanism": "associative: the centre takes a new group, and the bond breaks afterwards", "lowest_path_found": [{"point": "the reactants' complex", "molecules": "Si₄H₉O₁₃⁻ + 4 H₂O", "free_energy_at_25_C_kJ_per_mol": {"ωB97M-V": -45.3, "PBE0-D3(BJ)": -52.0, "r²SCAN-D4": -56.9, "LC-ωPBE-D3(BJ)": -43.6, "ωB97M-V in C-PCM": -50.0}, "energy_without_thermal_terms_by_ωB97M-V_kJ_per_mol": -130.4, "centre": "Si6", "centre's_charge": 1.96, "centre's_neighbours": [{"atoms": "Si6–O13", "group": "O(Si), which leaves", "length_ang": 1.622, "bond_order": 0.75, "charge": -1.03, "hydrogen_bonds_accepted": 0}, {"atoms": "Si6–O5", "group": "O(Si)", "length_ang": 1.629, "bond_order": 0.71, "charge": -1.02, "hydrogen_bonds_accepted": 0, "angle_from_the_leaving_atom": 109}, {"atoms": "Si6–O7", "group": "OH", "length_ang": 1.629, "bond_order": 0.77, "charge": -0.91, "hydrogen_bonds_accepted": 0, "angle_from_the_leaving_atom": 111}, {"atoms": "Si6–O8", "group": "O(Si)", "length_ang": 1.624, "bond_order": 0.71, "charge": -1.02, "hydrogen_bonds_accepted": 0, "angle_from_the_leaving_atom": 111}]}, {"point": "saddle 1", "what": "Between the two ends of its descents, Si6–O21 forms.", "unstable_mode_per_cm": "114i", "that_mode_mostly_changes": ["Si6–O21"], "free_energy_at_25_C_kJ_per_mol": {"ωB97M-V": 13.9, "PBE0-D3(BJ)": 19.7, "r²SCAN-D4": 11.2, "LC-ωPBE-D3(BJ)": 22.4, "ωB97M-V in C-PCM": 9.2}, "energy_without_thermal_terms_by_ωB97M-V_kJ_per_mol": -80.9, "note": "By ωB97M-V, with the thermal terms, it lies under a neighbouring minimum, and so is no barrier from that side.", "centre": "Si6", "centre's_charge": 1.91, "centre's_neighbours": [{"atoms": "Si6–O13", "group": "O(Si), which leaves", "length_ang": 1.639, "bond_order": 0.69, "charge": -1.02, "hydrogen_bonds_accepted": 0}, {"atoms": "Si6–O5", "group": "O(Si)", "length_ang": 1.64, "bond_order": 0.71, "charge": -1.02, "hydrogen_bonds_accepted": 0, "angle_from_the_leaving_atom": 115}, {"atoms": "Si6–O7", "group": "OH", "length_ang": 1.648, "bond_order": 0.75, "charge": -0.9, "hydrogen_bonds_accepted": 0, "angle_from_the_leaving_atom": 119}, {"atoms": "Si6–O8", "group": "O(Si)", "length_ang": 1.692, "bond_order": 0.62, "charge": -1.02, "hydrogen_bonds_accepted": 0, "angle_from_the_leaving_atom": 100}, {"atoms": "Si6–O21", "group": "OH₂", "length_ang": 2.269, "bond_order": 0.22, "charge": -0.75, "hydrogen_bonds_accepted": 0, "angle_from_the_leaving_atom": 81}]}, {"point": "intermediate 1", "what": "an adduct", "molecules": "Si₄H₁₁O₁₄⁻ + 3 H₂O", "free_energy_at_25_C_kJ_per_mol": {"ωB97M-V": 16.9, "PBE0-D3(BJ)": 21.2, "r²SCAN-D4": 12.1, "LC-ωPBE-D3(BJ)": 23.0, "ωB97M-V in C-PCM": 12.6}, "energy_without_thermal_terms_by_ωB97M-V_kJ_per_mol": -82.5, "centre": "Si6", "centre's_charge": 1.89, "centre's_neighbours": [{"atoms": "Si6–O13", "group": "O(Si), which leaves", "length_ang": 1.655, "bond_order": 0.67, "charge": -1.02, "hydrogen_bonds_accepted": 0}, {"atoms": "Si6–O5", "group": "O(Si)", "length_ang": 1.654, "bond_order": 0.69, "charge": -1.03, "hydrogen_bonds_accepted": 0, "angle_from_the_leaving_atom": 116}, {"atoms": "Si6–O7", "group": "OH", "length_ang": 1.662, "bond_order": 0.73, "charge": -0.91, "hydrogen_bonds_accepted": 0, "angle_from_the_leaving_atom": 121}, {"atoms": "Si6–O8", "group": "O(Si)", "length_ang": 1.726, "bond_order": 0.58, "charge": -1.03, "hydrogen_bonds_accepted": 0, "angle_from_the_leaving_atom": 96}, {"atoms": "Si6–O21", "group": "OH₂", "length_ang": 2.0, "bond_order": 0.34, "charge": -0.72, "hydrogen_bonds_accepted": 0, "angle_from_the_leaving_atom": 85}]}, {"point": "saddle 2", "what": "Between the two ends of its descents, H32 moves from O7 to O1.", "unstable_mode_per_cm": "595i", "that_mode_mostly_changes": ["O1–H32", "O7–H32"], "free_energy_at_25_C_kJ_per_mol": {"ωB97M-V": 8.3, "PBE0-D3(BJ)": 8.1, "r²SCAN-D4": -1.0, "LC-ωPBE-D3(BJ)": 9.5, "ωB97M-V in C-PCM": 3.9}, "energy_without_thermal_terms_by_ωB97M-V_kJ_per_mol": -81.9, "note": "By ωB97M-V, with the thermal terms, it lies under a neighbouring minimum, and so is no barrier from that side.", "centre": "Si6", "centre's_charge": 1.88, "centre's_neighbours": [{"atoms": "Si6–O13", "group": "O(Si), which leaves", "length_ang": 1.771, "bond_order": 0.53, "charge": -1.02, "hydrogen_bonds_accepted": 1}, {"atoms": "Si6–O5", "group": "O(Si)", "length_ang": 1.676, "bond_order": 0.66, "charge": -1.02, "hydrogen_bonds_accepted": 0, "angle_from_the_leaving_atom": 92}, {"atoms": "Si6–O7", "group": "OH₂", "length_ang": 1.895, "bond_order": 0.42, "charge": -0.77, "hydrogen_bonds_accepted": 0, "angle_from_the_leaving_atom": 177}, {"atoms": "Si6–O8", "group": "O(Si)", "length_ang": 1.66, "bond_order": 0.66, "charge": -1.03, "hydrogen_bonds_accepted": 0, "angle_from_the_leaving_atom": 94}, {"atoms": "Si6–O18", "group": "OH", "length_ang": 1.664, "bond_order": 0.74, "charge": -0.9, "hydrogen_bonds_accepted": 0, "angle_from_the_leaving_atom": 92}], "other_changing_bonds": [{"atoms": "O1–H32", "length_ang": 1.275, "bond_order": 0.36}, {"atoms": "O7–H32", "length_ang": 1.158, "bond_order": 0.47}]}, {"point": "intermediate 2", "what": "an adduct", "molecules": "Si₄H₁₁O₁₄⁻ + 3 H₂O", "free_energy_at_25_C_kJ_per_mol": {"ωB97M-V": -2.7, "PBE0-D3(BJ)": 5.1, "r²SCAN-D4": -3.6, "LC-ωPBE-D3(BJ)": 2.9, "ωB97M-V in C-PCM": -9.6}, "energy_without_thermal_terms_by_ωB97M-V_kJ_per_mol": -103.3, "centre": "Si6", "centre's_charge": 1.87, "centre's_neighbours": [{"atoms": "Si6–O13", "group": "O(Si), which leaves", "length_ang": 1.69, "bond_order": 0.61, "charge": -1.01, "hydrogen_bonds_accepted": 1}, {"atoms": "Si6–O5", "group": "O(Si)", "length_ang": 1.684, "bond_order": 0.64, "charge": -1.02, "hydrogen_bonds_accepted": 0, "angle_from_the_leaving_atom": 118}, {"atoms": "Si6–O7", "group": "OH", "length_ang": 1.677, "bond_order": 0.72, "charge": -0.91, "hydrogen_bonds_accepted": 0, "angle_from_the_leaving_atom": 122}, {"atoms": "Si6–O8", "group": "O(Si)", "length_ang": 1.771, "bond_order": 0.53, "charge": -1.03, "hydrogen_bonds_accepted": 0, "angle_from_the_leaving_atom": 91}, {"atoms": "Si6–O21", "group": "OH", "length_ang": 1.789, "bond_order": 0.52, "charge": -0.85, "hydrogen_bonds_accepted": 2, "angle_from_the_leaving_atom": 88}]}, {"point": "saddle 3", "what": "Between the two ends of its descents, Si6–O13 breaks.", "unstable_mode_per_cm": "163i", "that_mode_mostly_changes": ["Si6–O13"], "free_energy_at_25_C_kJ_per_mol": {"ωB97M-V": 17.5, "PBE0-D3(BJ)": 21.8, "r²SCAN-D4": 13.7, "LC-ωPBE-D3(BJ)": 25.4, "ωB97M-V in C-PCM": 9.0}, "energy_without_thermal_terms_by_ωB97M-V_kJ_per_mol": -75.8, "centre": "Si6", "centre's_charge": 1.91, "centre's_neighbours": [{"atoms": "Si6–O13", "group": "O(Si), which leaves", "length_ang": 2.271, "bond_order": 0.23, "charge": -1.04, "hydrogen_bonds_accepted": 1}, {"atoms": "Si6–O5", "group": "O(Si)", "length_ang": 1.634, "bond_order": 0.68, "charge": -1.02, "hydrogen_bonds_accepted": 0, "angle_from_the_leaving_atom": 85}, {"atoms": "Si6–O7", "group": "OH", "length_ang": 1.699, "bond_order": 0.63, "charge": -0.89, "hydrogen_bonds_accepted": 1, "angle_from_the_leaving_atom": 175}, {"atoms": "Si6–O8", "group": "O(Si)", "length_ang": 1.642, "bond_order": 0.69, "charge": -1.02, "hydrogen_bonds_accepted": 0, "angle_from_the_leaving_atom": 83}, {"atoms": "Si6–O21", "group": "OH", "length_ang": 1.648, "bond_order": 0.76, "charge": -0.91, "hydrogen_bonds_accepted": 0, "angle_from_the_leaving_atom": 78}]}, {"point": "the products' complex", "molecules": "Si₃H₇O₁₀⁻ + SiH₄O₄ + 3 H₂O", "free_energy_at_25_C_kJ_per_mol": {"ωB97M-V": -25.7, "PBE0-D3(BJ)": -29.1, "r²SCAN-D4": -36.4, "LC-ωPBE-D3(BJ)": -20.3, "ωB97M-V in C-PCM": -32.4}, "energy_without_thermal_terms_by_ωB97M-V_kJ_per_mol": -114.9, "centre": "Si6", "centre's_charge": 1.95, "centre's_neighbours": [{"atoms": "Si6–O13", "group": "OH(Si), which leaves", "length_ang": 3.338, "bond_order": 0, "charge": -0.94, "hydrogen_bonds_accepted": 1}, {"atoms": "Si6–O5", "group": "O(Si)", "length_ang": 1.621, "bond_order": 0.74, "charge": -1.02, "hydrogen_bonds_accepted": 0}, {"atoms": "Si6–O7", "group": "OH", "length_ang": 1.629, "bond_order": 0.77, "charge": -0.92, "hydrogen_bonds_accepted": 0}, {"atoms": "Si6–O8", "group": "O(Si)", "length_ang": 1.637, "bond_order": 0.7, "charge": -1.02, "hydrogen_bonds_accepted": 1}, {"atoms": "Si6–O21", "group": "OH", "length_ang": 1.637, "bond_order": 0.74, "charge": -0.88, "hydrogen_bonds_accepted": 1}]}], "barrier": {"at_25_C_kJ_per_mol": {"ωB97M-V": 62.8, "PBE0-D3(BJ)": 73.8, "r²SCAN-D4": 70.6, "LC-ωPBE-D3(BJ)": 69.0, "ωB97M-V in C-PCM": 62.6}, "range_over_the_methods_kJ_per_mol": 11.2, "that_range_as_percent_of_ωB97M-V's_barrier": 18, "by_ωB97M-V_it_runs": "from the reactants' complex to saddle 3", "its_parts_by_ωB97M-V_kJ_per_mol": {"energy_in_a_vacuum": 47.2, "the_continuum": 7.4, "zero_point_energy": 4.8, "thermal_enthalpy": -3.4, "minus_T_times_entropy": 6.7}, "the_same_rise_by_the_structures'_B3LYP-D4_kJ_per_mol": 75.6}, "rates": [{"celsius": 25, "barrier_by_ωB97M-V_kJ_per_mol": 62.8, "log10_of_the_rate_per_second_with_1_mol_per_L_of_etchant": {"ωB97M-V": 1.8, "PBE0-D3(BJ)": -0.1, "r²SCAN-D4": 0.4, "LC-ωPBE-D3(BJ)": 0.7, "ωB97M-V in C-PCM": 1.8}, "log10_of_the_dilute_rate_constant_from_the_separate_reactants_by_ωB97M-V_L_per_mol_s": 9.7}, {"celsius": 80, "barrier_by_ωB97M-V_kJ_per_mol": 63.8, "log10_of_the_rate_per_second_with_1_mol_per_L_of_etchant": {"ωB97M-V": 3.4, "PBE0-D3(BJ)": 1.8, "r²SCAN-D4": 2.3, "LC-ωPBE-D3(BJ)": 2.5, "ωB97M-V in C-PCM": 3.5}}], "another_path": {"mechanism": "associative: the centre takes a new group, and the bond breaks afterwards", "points": ["the reactants' complex", {"point": "saddle 4", "what": "Between the two ends of its descents, Si6–O21 forms, H31 moves from O18 to O17 and H38 moves from O21 to O18.", "unstable_mode_per_cm": "89i", "that_mode_mostly_changes": ["Si6–O21"], "free_energy_at_25_C_kJ_per_mol": {"ωB97M-V": 27.0, "PBE0-D3(BJ)": 25.0, "r²SCAN-D4": 15.4, "LC-ωPBE-D3(BJ)": 31.6, "ωB97M-V in C-PCM": 18.6}, "energy_without_thermal_terms_by_ωB97M-V_kJ_per_mol": -65.1, "centre": "Si6", "centre's_charge": 1.9, "centre's_neighbours": [{"atoms": "Si6–O13", "group": "O(Si), which leaves", "length_ang": 1.646, "bond_order": 0.68, "charge": -1.02, "hydrogen_bonds_accepted": 0}, {"atoms": "Si6–O5", "group": "O(Si)", "length_ang": 1.7, "bond_order": 0.61, "charge": -1.03, "hydrogen_bonds_accepted": 0, "angle_from_the_leaving_atom": 99}, {"atoms": "Si6–O7", "group": "OH", "length_ang": 1.654, "bond_order": 0.74, "charge": -0.91, "hydrogen_bonds_accepted": 0, "angle_from_the_leaving_atom": 118}, {"atoms": "Si6–O8", "group": "O(Si)", "length_ang": 1.639, "bond_order": 0.69, "charge": -1.02, "hydrogen_bonds_accepted": 0, "angle_from_the_leaving_atom": 115}, {"atoms": "Si6–O21", "group": "OH₂", "length_ang": 2.135, "bond_order": 0.27, "charge": -0.74, "hydrogen_bonds_accepted": 0, "angle_from_the_leaving_atom": 85}], "other_changing_bonds": [{"atoms": "O17–H31", "length_ang": 1.064, "bond_order": 0.58}, {"atoms": "O18–H31", "length_ang": 1.429, "bond_order": 0.26}, {"atoms": "O18–H38", "length_ang": 1.531, "bond_order": 0.2}, {"atoms": "O21–H38", "length_ang": 1.03, "bond_order": 0.65}]}, "intermediate 2", "saddle 3", "the products' complex"], "barrier_at_25_C_kJ_per_mol": {"ωB97M-V": 72.3, "PBE0-D3(BJ)": 76.9, "r²SCAN-D4": 72.2, "LC-ωPBE-D3(BJ)": 75.1, "ωB97M-V in C-PCM": 68.6}}, "net_reaction": {"about": "That bond's reaction with the neutral reagent, between separate molecules in the continuum with no explicit water, each at 1 mol/L but for water, which is pure. Against eight measured equilibria, ωB97M-V's net reactions are 28 kJ/mol (109%) too favourable for the four in which HF replaces a borate's OH, and 6 (47%) off on average for the rest.", "smiles": "O + O[Si](O)(O)O[Si](O)(O[Si](O)(O)O)O[Si](O)(O)O >> O[Si](O)(O)O + O[Si](O)(O)O[Si](O)(O)O[Si](O)(O)O", "free_energy_at_25_C_kJ_per_mol": {"ωB97M-V": 15.8, "PBE0-D3(BJ)": 20.3, "r²SCAN-D4": 18.1, "LC-ωPBE-D3(BJ)": 19.0, "CCSD(T)": 18.1, "ωB97M-V in C-PCM": 18.9}, "energy_without_thermal_terms_by_ωB97M-V_kJ_per_mol": 41.0}, "starts_in_the_search": 10408, "series": ["Si(OH)–OSi(OH)₃, with OH or OSi(OH)₃ on the centre, in which what changes is the number of OSi(OH)₃ groups on the centre", "Si(OSi(OH)₃)₂(OH)–OSi(OH)₃ with each etchant"], "structures_ang": {"the separate cluster": ["O -2.618 0.255 -0.659", "Si -1.614 1.100 -1.651", "O -2.492 2.291 -2.328", "O -0.960 0.195 -2.828", "O -0.476 1.691 -0.649", "Si 0.790 1.401 0.327", "O 1.569 2.771 0.706", "O 1.781 0.346 -0.412", "Si 2.101 -1.190 -0.841", "O 3.571 -1.328 -1.524", "O 2.015 -2.190 0.434", "O 0.990 -1.519 -2.007", "O 0.267 0.775 1.727", "Si -0.716 -0.277 2.486", "O -0.092 -1.750 2.104", "O -2.259 -0.089 2.021", "O -0.628 -0.115 4.102", "H -3.347 -0.261 -1.034", "H -2.120 2.798 -3.066", "H -0.255 -0.455 -2.589", "H 2.009 3.285 0.012", "H 4.362 -1.338 -0.964", "H 1.265 -2.086 1.068", "H 0.954 -2.401 -2.408", "H -0.553 -2.557 2.381", "H -2.454 0.027 1.059", "H -1.088 0.621 4.533"], "the reactants' complex": ["O -2.832 1.554 -1.777", "Si -2.034 0.228 -1.212", "O -1.921 0.405 0.396", "O -2.886 -1.090 -1.629", "O -0.545 0.162 -1.886", "Si 1.061 0.072 -1.624", "O 1.850 -0.175 -3.029", "O 1.388 -1.235 -0.716", "Si 1.239 -1.983 0.726", "O 2.536 -2.975 0.808", "O 1.262 -0.897 1.937", "O -0.128 -2.881 0.755", "O 1.567 1.434 -0.904", "Si 1.197 2.262 0.504", "O 2.618 2.605 1.252", "O 0.202 1.348 1.363", "O 0.615 3.735 0.092", "O -1.496 -3.374 -1.592", "O -2.247 -1.823 1.921", "O -1.955 3.983 -0.732", "O 3.703 0.356 2.410", "H -3.066 1.596 -2.717", "H -1.062 0.837 0.804", "H -2.399 -1.961 -1.639", "H 1.825 0.516 -3.708", "H 2.558 -3.658 1.495", "H 0.798 0.013 1.762", "H -0.918 -2.518 1.257", "H 3.085 1.837 1.663", "H -0.872 -3.394 -2.334", "H -0.327 3.798 -0.210", "H -0.935 -3.266 -0.788", "H -2.110 -1.594 2.853", "H -2.218 -0.962 1.433", "H -2.307 3.150 -1.119", "H -2.532 4.167 0.026", "H 2.904 -0.210 2.305", "H 4.378 -0.061 1.854"], "saddle 1": ["O -1.071 0.911 -1.690", "Si -0.408 1.780 -0.531", "O -1.453 2.846 0.173", "O 0.880 2.709 -1.009", "O 0.251 0.813 0.632", "Si -0.171 -0.605 1.339", "O 0.167 -0.808 2.939", "O -1.844 -0.402 1.489", "Si -3.246 -0.238 0.718", "O -3.718 1.313 1.026", "O -4.420 -1.219 1.293", "O -3.084 -0.496 -0.891", "O -0.127 -1.916 0.356", "Si -0.254 -2.413 -1.191", "O 0.261 -1.238 -2.199", "O 0.731 -3.684 -1.477", "O -1.797 -2.879 -1.487", "O 2.911 -0.809 -1.308", "O 3.422 1.351 2.055", "O 3.427 1.852 -0.657", "O 2.071 -0.953 1.326", "H -0.233 -0.347 -2.083", "H -2.301 2.475 0.494", "H 0.741 3.342 -1.729", "H -0.623 -0.726 3.494", "H -4.553 1.626 0.645", "H -4.360 -2.173 1.132", "H -2.348 0.082 -1.308", "H 2.040 -0.838 -1.757", "H 0.598 -4.506 -0.983", "H -2.457 -2.164 -1.340", "H 3.133 0.143 -1.214", "H 3.480 1.634 1.111", "H 2.840 2.002 2.475", "H 2.528 -0.162 1.700", "H 2.535 2.244 -0.832", "H 2.385 -0.980 0.390", "H 4.066 2.430 -1.100"], "intermediate 1": ["O -1.468 0.809 -1.463", "Si -0.722 1.746 -0.410", "O -1.759 2.640 0.516", "O 0.301 2.865 -1.088", "O 0.288 0.883 0.556", "Si 0.269 -0.602 1.285", "O 0.811 -0.764 2.847", "O -1.392 -0.593 1.751", "Si -2.922 -0.658 1.289", "O -3.075 -0.871 -0.331", "O -3.573 0.792 1.745", "O -3.793 -1.822 2.043", "O 0.169 -1.909 0.275", "Si -0.183 -2.402 -1.233", "O -0.016 -1.159 -2.279", "O 0.877 -3.534 -1.751", "O -1.684 -3.064 -1.260", "O 2.655 -0.416 -1.737", "O 3.550 1.602 1.446", "O 2.951 2.286 -1.153", "O 2.230 -0.678 0.903", "H -0.577 -0.335 -2.037", "H -2.463 2.144 0.981", "H -0.051 3.445 -1.779", "H 0.078 -0.762 3.480", "H -2.521 -0.195 -0.864", "H -4.502 0.965 1.530", "H -3.595 -2.751 1.849", "H 1.752 -0.548 -2.097", "H 0.921 -4.382 -1.285", "H -2.380 -2.439 -0.953", "H 2.780 0.559 -1.677", "H 3.381 1.967 0.544", "H 3.086 2.200 2.052", "H 2.710 0.132 1.233", "H 2.009 2.588 -1.175", "H 2.406 -0.668 -0.081", "H 3.453 2.929 -1.675"], "saddle 2": ["O 1.759 -2.377 1.053", "Si 0.656 -2.293 -0.114", "O -0.900 -2.367 0.427", "O 0.681 -3.510 -1.215", "O 0.897 -0.847 -0.878", "Si 1.473 0.636 -0.349", "O 2.880 -0.317 0.489", "O 0.934 1.102 1.150", "Si -0.421 1.126 2.051", "O -0.143 0.558 3.547", "O -0.954 2.660 2.209", "O -1.553 0.143 1.360", "O 0.211 1.523 -1.219", "Si -1.012 1.041 -2.163", "O -2.254 0.489 -1.243", "O -1.630 2.315 -2.989", "O -0.539 -0.094 -3.256", "O 2.678 1.505 -1.097", "O -0.289 3.983 -0.066", "O -2.928 -2.078 -1.436", "O 0.904 -1.914 3.560", "H 0.235 -2.584 3.766", "H -1.197 -1.561 0.912", "H 1.537 -3.765 -1.590", "H 3.299 0.159 1.222", "H 0.228 -0.367 3.601", "H -0.745 3.253 1.440", "H -1.871 0.364 0.448", "H -2.566 -0.449 -1.398", "H -1.023 2.860 -3.512", "H 0.069 -0.750 -2.870", "H 2.453 -1.323 0.870", "H -0.037 3.165 -0.557", "H 2.325 2.180 -1.696", "H -2.212 -2.353 -0.817", "H -2.692 -2.474 -2.289", "H 0.532 4.492 0.016", "H 1.211 -2.129 2.634"], "intermediate 2": ["O -0.453 1.954 -1.851", "Si 0.185 2.733 -0.543", "O -1.021 3.629 0.104", "O 1.380 3.776 -0.954", "O 0.891 1.661 0.436", "Si 0.510 0.192 1.167", "O 0.569 0.035 2.836", "O -1.202 0.634 1.266", "Si -2.642 0.547 0.582", "O -3.415 1.996 0.788", "O -3.561 -0.662 1.179", "O -2.577 0.359 -1.059", "O 0.134 -1.112 0.160", "Si 0.240 -1.602 -1.388", "O 0.887 -0.394 -2.304", "O 1.113 -2.975 -1.473", "O -1.245 -1.929 -1.983", "O 3.292 0.241 -1.324", "O 2.865 -2.871 0.572", "O -1.782 -2.711 1.546", "O 2.225 -0.311 1.095", "H 0.054 1.164 -2.166", "H -1.866 3.202 0.349", "H 1.155 4.546 -1.496", "H -0.276 0.264 3.248", "H -3.588 2.291 1.696", "H -3.051 -1.491 1.365", "H -1.985 0.998 -1.516", "H 1.821 -0.127 -2.065", "H 1.795 -3.064 -0.752", "H -1.906 -1.231 -1.777", "H 3.451 1.194 -1.402", "H 2.638 -1.944 0.863", "H 2.614 -3.440 1.315", "H 2.775 0.115 1.769", "H -1.964 -3.505 1.020", "H 2.982 0.105 -0.387", "H -1.040 -2.268 1.083"], "saddle 3": ["O 3.428 2.586 0.247", "Si 2.597 1.195 0.352", "O 2.307 0.872 1.925", "O 3.486 0.012 -0.372", "O 1.226 1.216 -0.508", "Si -0.382 1.500 -0.569", "O -0.313 3.185 -0.365", "O -1.211 1.097 0.790", "Si -1.278 0.031 2.011", "O 0.150 -0.756 2.217", "O -2.521 -1.005 1.832", "O -1.500 0.940 3.358", "O -0.567 -0.719 -1.018", "Si 0.467 -1.908 -1.227", "O 0.816 -2.467 0.317", "O 1.889 -1.560 -1.977", "O -0.101 -3.147 -2.146", "O -3.048 -1.373 -0.758", "O 1.754 4.658 0.554", "O -2.711 -3.877 -1.763", "O -1.156 1.507 -2.024", "H 2.902 3.422 0.385", "H 1.571 0.241 2.127", "H -2.824 -4.517 -1.044", "H -1.165 3.644 -0.341", "H 0.394 -1.465 1.559", "H -2.833 -1.176 0.902", "H -1.541 0.493 4.217", "H 1.494 -3.150 0.426", "H 2.523 -1.011 -1.466", "H -1.031 -3.449 -2.000", "H -3.621 -0.723 -1.191", "H 1.921 5.374 -0.079", "H 0.952 4.186 0.206", "H -2.983 -3.006 -1.380", "H 4.263 -0.357 0.072", "H -1.264 0.590 -2.330", "H -2.088 -1.082 -0.939"], "the products' complex": ["O 2.237 0.167 1.085", "Si 2.318 -0.040 -0.488", "O 1.764 1.231 -1.385", "O 3.845 -0.322 -1.052", "O 1.381 -1.309 -0.996", "Si -0.046 -2.045 -0.775", "O -0.012 -3.025 0.525", "O -1.222 -0.921 -0.590", "Si -1.832 0.428 -1.334", "O -0.718 0.999 -2.379", "O -3.177 0.056 -2.169", "O -2.268 1.492 -0.186", "O 0.453 -1.059 2.374", "Si -0.923 -0.285 2.764", "O -0.959 1.240 2.164", "O -2.222 -1.098 2.180", "O -1.123 -0.170 4.387", "O 1.407 2.431 2.029", "O -2.585 -2.077 -3.745", "O 1.887 3.700 -0.333", "O -0.463 -2.922 -2.094", "H -0.111 1.770 2.171", "H 1.850 2.157 -1.027", "H 4.387 -0.951 -0.552", "H 0.206 -2.538 1.356", "H 0.213 1.120 -2.052", "H -3.062 -0.685 -2.820", "H -1.791 1.471 0.683", "H 1.851 2.663 2.858", "H -2.195 -1.274 1.222", "H -1.018 -0.967 4.928", "H 1.839 1.575 1.694", "H -2.221 -1.814 -4.604", "H -1.822 -2.450 -3.251", "H 0.120 -3.623 -2.424", "H 1.681 3.413 0.591", "H 1.213 -0.554 1.864", "H 1.117 4.215 -0.619"], "saddle 4": ["O 3.360 2.075 0.903", "Si 2.198 0.932 0.750", "O 1.815 0.397 2.258", "O 2.851 -0.349 -0.037", "O 0.919 1.530 -0.018", "Si -0.637 1.238 -0.637", "O -0.840 2.752 -1.273", "O -1.385 0.798 0.753", "Si -1.674 -0.334 1.886", "O -3.007 -1.176 1.538", "O -1.866 0.358 3.347", "O -0.330 -1.303 1.998", "O -0.275 0.002 -1.661", "Si -0.038 -1.603 -1.785", "O 0.757 -2.134 -0.440", "O 0.993 -1.871 -3.047", "O -1.410 -2.417 -1.958", "O -3.407 -1.314 -0.959", "O 0.260 1.927 4.002", "O 3.283 -0.267 -2.668", "O -2.617 1.073 -1.419", "H 3.096 2.972 1.157", "H 1.122 -0.307 2.289", "H 4.101 -0.708 -2.945", "H -0.053 3.303 -1.148", "H -3.243 -1.273 0.531", "H -1.128 0.940 3.664", "H -0.040 -1.781 1.188", "H 1.603 -1.668 -0.242", "H 0.650 -1.766 -3.948", "H -2.300 -1.994 -1.557", "H -4.272 -1.595 -1.287", "H 0.570 1.842 4.916", "H 0.946 1.482 3.455", "H 2.557 -0.870 -2.944", "H 3.096 -0.258 -1.001", "H -2.651 1.241 -2.373", "H -3.003 0.127 -1.285"]}, "run_times": ["search by a learned potential (OrbMol-v2) plus a model of solvation (38 atoms): 983 s on 32 vCPUs (AMD EPYC).", "convergence of saddles, with the descents to their ends, by B3LYP-D4 in C-PCM water, in PySCF, 4 runs (38 atoms): 1,689 to 2,761 s each on 16 vCPUs (AMD EPYC, Intel Xeon).", "relaxation of the lowest candidates by B3LYP-D4 in C-PCM water, in PySCF, 5 runs (27 to 38 atoms): 616 to 1,425 s each on 16 vCPUs (AMD EPYC).", "vibrations by B3LYP-D4 in C-PCM water, in PySCF, 17 runs (27 to 38 atoms): 998 to 2,158 s each on 32 vCPUs (AMD EPYC, Intel Xeon).", "search by a learned potential (OrbMol-v2) plus a model of solvation, 3 runs (11 to 27 atoms): 298 to 611 s each on 16 vCPUs (AMD EPYC).", "relaxation of the lowest candidates by B3LYP-D4 in C-PCM water, in PySCF, 3 runs (3 to 11 atoms): 17 to 108 s each on 4 vCPUs (AMD EPYC).", "vibrations by B3LYP-D4 in C-PCM water, in PySCF, 3 runs (3 to 11 atoms): 7 to 101 s each on 4 vCPUs (AMD EPYC).", "search by a learned potential (OrbMol-v2) plus a model of solvation, 2 runs (3 to 9 atoms): 10 to 208 s each on 4 vCPUs (AMD EPYC).", "relaxation of the lowest candidates by B3LYP-D4 in C-PCM water, in PySCF (21 atoms): 318 s on 8 vCPUs (Intel Xeon).", "vibrations by B3LYP-D4 in C-PCM water, in PySCF (21 atoms): 571 s on 16 vCPUs (AMD EPYC).", "def2-TZVPD single points in PySCF, in four functionals in SMD water, and in ωB97M-V also in C-PCM and a vacuum, 8 runs (38 atoms): 931 to 1,551 s each on 16 vCPUs (AMD EPYC, Intel Xeon).", "def2-TZVPD single points in PySCF, in four functionals in SMD water, and in ωB97M-V also in C-PCM and a vacuum (27 atoms): 858 s on 8 vCPUs (AMD EPYC).", "def2-TZVPD single points in PySCF, in four functionals in SMD water, and in ωB97M-V also in C-PCM and a vacuum, 4 runs (3 to 21 atoms): 18 to 960 s each on 4 vCPUs (AMD EPYC, Intel Xeon)."]}